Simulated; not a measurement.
{"formula": "CuAlTeSe", "space_group": "Cc", "property": "piezoelectric response", "method": {"name": "r²SCAN, from the Berry phases and stresses of strained cells, the Born charges and the vibrations at Γ, at 0 K", "program": "dft", "known_error": "In our tests of r²SCAN on three crystals like wurtzite, d₃₃ was 2 to 20% from the measured one, and a soft crystal's coefficients, or those whose electrons' and atoms' parts largely cancel, can be much further off."}, "notes": ["The coefficients are the independent ones of one domain, in Voigt's notation, with x along a and y in the plane of a and b. e is for a held strain, and d for a free crystal.", "The values leave out spin–orbit coupling.", "The remaining notes are on the crystal's structure and ground state.", "r²SCAN puts Cu's and Ag's filled d levels too high, so such a compound's gap is typically 0.6 to 1.1 eV too narrow, and can close."], "caution": "Some of these results are doubtful; see the notes after them.", "structure": {"cell": {"a": 8.228, "b": 8.225, "c": 7.037, "beta": 124.99}, "sites": [["Cu", "4a", 0, 0.1375, 0], ["Al", "4a", 0.0245, 0.3869, 0.499], ["Te", "4a", 0.1355, 0.1218, 0.7498], ["Se", "4a", 0.1385, 0.3758, 0.2491]], "relaxed_in": "r²SCAN", "starting_structure": "a calculated one from the Open Quantum Materials Database"}, "values": {"largest_longitudinal_e_C_per_m2": 0.04, "largest_longitudinal_d_pC_per_N": 0.7, "largest_shear_d_pC_per_N": 1.1, "size_of_hydrostatic_d_pC_per_N": 0.1, "largest_longitudinal_g_mV_m_per_N": 8.6, "largest_thickness_coupling_k2_percent": 0.0, "largest_shear_thickness_coupling_k2_percent": 0.0, "largest_clamped_film_e31f_C_per_m2": 0.05, "largest_harvesting_figure_GPa": 0.0, "e_C_per_m2": {"e11": -0.04, "e12": 0.03, "e13": 0.03, "e15": 0.01, "e24": 0.0, "e26": 0.0, "e31": 0.02, "e32": -0.01, "e33": 0.0, "e35": 0.0}, "d_pC_per_N": {"d11": -0.7, "d12": 0.2, "d13": 0.6, "d15": 0.1, "d24": 0.1, "d26": -0.1, "d31": 0.2, "d32": -0.1, "d33": 0.0, "d35": 0.0}, "elastic_constants_GPa": {"C11": 107, "C12": 29.7, "C13": 51.6, "C22": 107, "C23": 51.5, "C33": 88.7, "C44": 40.1, "C55": 40.4, "C66": 19.2, "C15": -0.6, "C25": -0.1, "C35": -1.3, "C46": -1.0}}, "ground_state": {"method": "r²SCAN", "program": "dft", "energy_above_hull_meV_per_atom": 16, "magnetic_order": "none"}, "notes_on_the_results": {"notes": ["The longitudinal e is largest in size along (x, y, z) = (−0.98, 0.00, 0.17), at +0.04 C/m². Of that, +0.30 comes from the electrons with the atoms held, and −0.26 from the atoms' shifts, to which the vibration at 335 cm⁻¹ (85% Al and 12% Se, by kinetic energy) gives −0.18.", "A plate's most nearly longitudinal thickness vibration has a coupling k² of under 0.1%, however the plate is cut. A shear thickness vibration's k² is under 0.1% in any cut.", "In a film that its substrate holds in the plane, the transverse coefficient e₃₁,f, which is the charge on its faces for a stretch in the plane, is up to 0.05 C/m² in size, with the film's normal along (x, y, z) = (−0.99, 0.00, 0.12). The harvesting figure e₃₁,f²/ε is under 0.1 GPa.", "In size, the largest longitudinal d is 0.7 pC/N, along (x, y, z) = (−0.99, 0.00, 0.11). The largest voltage coefficient g of a plate with electrodes on its faces, which is d over the free crystal's permittivity, both along its normal, is 8.6 mV m/N, along (x, y, z) = (−0.99, 0.00, 0.11). The largest shear coefficient of any cut is 1.1 pC/N in size, with the field along (x, y, z) = (−0.77, 0.00, 0.64), and the shear in a plane that contains the field. The hydrostatic coefficient, which is the polarisation that an equal pressure on all sides gives, is 0.1 pC/N in size.", "No total e here reaches 0.1 C/m², and two programs' values can differ by 0.02 C/m², so e and the figures that follow from it are rough."]}, "run_times": {"this_property": ["r²SCAN DFPT Γ-point phonons, permittivity and Born charges with their ground state (8 atoms, 75 k-points, 320-point k-mesh for the density and further k-points of its own for the field's response): 83 s on 16 vCPUs (AMD EPYC).", "r²SCAN single point with Berry-phase polarisation, 9 runs (8 atoms, 180 k-points): 52 to 87 s each on 4 vCPUs (AMD EPYC), summing to 10 min.", "Together these used 63 vCPU-minutes."]}}